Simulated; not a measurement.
{"formula": "ZnGa8Al6", "space_group": "P-3", "property": "orbital make-up of the electronic states", "method": {"name": "r²SCAN, with Löwdin's projections of the states", "program": "our DFT code", "known_error": "In our tests on 61 crystals, our DFT code and VASP agreed within 0.05 eV on a centre and 1 point on a share nine times in ten, but another choice of orbitals often changes a share by 10 to 60% of itself, and typically moves a centre by 0.1 eV, or by 0.3 for an early metal's d and 0.7 for a metal's p."}, "notes": ["Our DFT code projects the states on free atoms' orbitals, made orthogonal by Löwdin's method, and our own script averages over energy, so counts and shares are approximate.", "A shell's centre is the mean energy of the middle 80% of its filled states, over all its element's atoms, and its marks are the means around their 10% and 90% points. Its count includes its share of the bonds, so a formally empty shell has one too.", "In our tests against measurement (in arXiv:1505.05245 and arXiv:2007.11150), r²SCAN put the d states of Zn and Cd 1.6 to 3.2 eV too high.", "Energies are from the Fermi level, and states are counted down to −17 eV. A shell may have gaps between its marks, so its centre is a mean and needn't be a level. Weight in a distant band can pull a mark far out, and the centre too.", "Densities of states are of both spins, and are converged to about 5%, except beside narrow peaks and in dips. Those at the Fermi level are averaged over about 0.1 eV, so beside a steep edge they take in its tail.", "The rest of the states lies in shells that aren't named, such as most elements' outer s, or in no orbital, as between the atoms. Most metals' empty p shells aren't projected on, so their neighbours' counts and shares take in part of that weight."], "values": {"filled_shells": {"Zn 3d": {"electrons_per_atom": 9.9, "centre_eV": -7.86, "lower_mark_eV": -8.1, "upper_mark_eV": -7.6}, "Ga 4s": {"electrons_per_atom": 1.1, "centre_eV": -6.04, "lower_mark_eV": -10.2, "upper_mark_eV": -1.4}, "Ga 4p": {"electrons_per_atom": 2.1, "centre_eV": -3.93, "lower_mark_eV": -8.8, "upper_mark_eV": -0.7}, "Al 3p": {"electrons_per_atom": 2.0, "centre_eV": -4.28, "lower_mark_eV": -9.1, "upper_mark_eV": -0.8}}, "states_at_the_fermi_level_per_eV_per_atom": 0.3, "mean_states_per_eV_per_atom_in_ranges_from_the_fermi_level": {"−1.5 to 0 eV": 0.36, "−0.3 to 0 eV": 0.31, "0 to 0.3 eV": 0.36, "0 to 1.5 eV": 0.37}, "shares_at_the_fermi_level_percent": {"Ga 4p": 46, "Al 3p": 27, "Ga 4s": 11, "the rest": 16}, "states_at_the_fermi_level_per_eV_per_atom_of_its_element": {"Zn 3d": 0.01, "Ga 4s": 0.063, "Ga 4p": 0.26, "Al 3p": 0.2}}, "structure": {"cell": {"a": 7.002, "c": 6.37}, "sites": [["Zn", "1a", 0, 0, 0], ["Ga", "2d", "1/3", "2/3", 0.0946], ["Ga", "6g", 0.0253, 0.3454, 0.3965], ["Al", "6g", 0.047, 0.3611, 0.8261]], "relaxed_in": "r²SCAN", "starting_structure": "a calculated one from the Alexandria database"}, "ground_state": {"method": "r²SCAN", "program": "our DFT code", "energy_above_hull_meV_per_atom": 126, "magnetic_order": "none"}, "notes_on_the_results": {"notes": ["Within 1.5 eV of the Fermi level the density of states, per eV and atom and averaged over about 0.1 eV, is highest (0.41) at +0.25 eV. Within 1.5 eV of the Fermi level it is lowest (0.29) at −0.05 eV."]}, "run_times": {"this_property": ["Our DFT code, r²SCAN single point with density of states (15 atoms, 6×6×6 k-mesh, 11×11×11 k-mesh for the density of states): 35 s on 16 vCPUs (AMD EPYC)."]}}